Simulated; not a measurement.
{"formula": "GeSiO4", "space_group": "P3_121", "property": "Seebeck coefficient against doping and temperature", "of": {"carriers": "holes"}, "method": {"name": "Boltzmann equation at a constant relaxation time, on HSE06's bands with spin–orbit coupling, as our own script fitted them to its levels and r²SCAN's", "program": "The DFT code and BoltzTraP2 26.3.1", "known_error": "In our only tests with gaps over 1 eV in r²SCAN, on three oxides and TiCoSb, whose gaps reach 2.2 eV, it fell short of all 14 measured coefficients, typically by a third. Our checks add no k-points between the lines that a note describes, so a value can occasionally be off by several times what they show, above all where many bands cross near an edge, as in a supercell."}, "notes": ["Each mass is that of one parabolic band with as many holes and the same conductivity or Seebeck coefficient.", "The values without an axis are for grains of all orientations side by side.", "While one sign of carrier conducts, the coefficient depends on how the relaxation time changes with energy, and not on its length. The second set of values has scattering in proportion to the density of states, which in doped crystals missed measurements by more, nearly always falling short, and sometimes had the wrong sign.", "Doping only moves the Fermi level in the static crystal's bands, which is crude at 10²¹ per cm³. Phonon drag and polarons are left out, and whether the crystal can be so doped or so heated isn't calculated.", "The remaining notes are on the crystal's structure and ground state.", "The gap in r²SCAN is typically 20 to 30% too narrow, by our tests."], "caution": "Some of these results are doubtful; see the notes after them.", "structure": {"cell": {"a": 4.95, "c": 11.063}, "sites": [["Ge", "3a", 0.4577, 0, "1/3"], ["Si", "3b", 0.4588, 0, "5/6"], ["O", "6c", 0.1063, 0.7015, 0.2791], ["O", "6c", 0.1254, 0.7195, 0.7867]], "relaxed_in": "r²SCAN", "starting_structure": "an ordered model of a disordered alloy, made by putting other elements into a structure from the Materials Project or the Crystallography Open Database and relaxing it with the learned potential PET-OMat"}, "values": {"net_doping_per_cm3": [1e+18, 1e+19, 1e+20, 1e+21], "seebeck_coefficient_microvolt_per_K": {"300 K": [793, 594, 396, 200], "600 K": [846, 648, 450, 251], "900 K": [878, 680, 482, 283]}, "seebeck_coefficient_with_scattering_by_density_of_states_microvolt_per_K": {"300 K": [742, 543, 346, 161], "600 K": [832, 633, 435, 241], "900 K": [882, 683, 485, 289]}, "seebeck_coefficient_by_axis_microvolt_per_K": {"a": {"300 K": [820, 622, 424, 232], "600 K": [872, 673, 475, 276], "900 K": [890, 692, 494, 294]}, "c": {"300 K": [779, 580, 382, 183], "600 K": [828, 630, 431, 232], "900 K": [868, 670, 471, 274]}}, "conductivity_over_relaxation_time_1e18_per_ohm_m_s": {"300 K": [0.0037, 0.037, 0.36, 3.3], "600 K": [0.0023, 0.023, 0.23, 2.2], "900 K": [0.0017, 0.017, 0.17, 1.7]}, "conductivity_over_relaxation_time_by_axis_1e18_per_ohm_m_s": {"a": {"300 K": [0.0018, 0.018, 0.18, 1.7], "600 K": [0.0015, 0.015, 0.14, 1.4], "900 K": [0.0012, 0.012, 0.12, 1.2]}, "c": {"300 K": [0.0074, 0.074, 0.73, 6.6], "600 K": [0.004, 0.04, 0.4, 3.7], "900 K": [0.0028, 0.028, 0.28, 2.7]}}, "fermi_level_below_the_valence_band_top_eV": {"300 K": [-0.18, -0.12, -0.06, 0.0], "600 K": [-0.42, -0.3, -0.18, -0.06], "900 K": [-0.67, -0.49, -0.32, -0.13]}, "conductivity_mass_in_electron_masses": {"300 K": [7.7, 7.7, 7.7, 8.4], "600 K": [12, 12, 12, 13], "900 K": [16, 16, 16, 17]}, "seebeck_mass_in_electron_masses": {"300 K": [10, 10, 10, 9.6], "600 K": [7.7, 7.7, 7.7, 7.4], "900 K": [6.6, 6.6, 6.5, 6.4]}, "highest_power_factor_over_relaxation_time_1e10_W_per_m_K2_s": {"300 K": 13, "600 K": 14, "900 K": 13}, "doping_at_that_power_factor_per_cm3": {"300 K": 1e+21, "600 K": 1e+21, "900 K": 1e+21}, "seebeck_coefficient_at_that_power_factor_microvolt_per_K": {"300 K": 200, "600 K": 251, "900 K": 283}, "gap_of_these_bands_eV": 6.51}, "ground_state": {"method": "r²SCAN", "program": "dft", "energy_above_hull_meV_per_atom": 41, "magnetic_order": "none"}, "notes_on_the_results": {"notes": ["The holes are so heavy that they may hop rather than move in bands, which the calculation assumes.", "The bands are r²SCAN's, corrected by a fit to HSE06's own levels at 37 k-points. Near the edges the fit misses a point that is left out of it by about 3 meV, on average.", "The bands have a gap of 6.51 eV, against a gap of 5.27 eV in r²SCAN with spin–orbit coupling.", "Within 0.3 eV of their top, the valence bands have maxima at K (2 valleys), at M (3 valleys, 0.06 eV lower), at A (one valley, 0.15 eV lower), at A (one valley, 0.17 eV lower) and further off at other points. Valleys with a barrier of under 15 meV between them count as one. Where two bands cross, the interpolation can make the crossing look like a valley.", "The sums count the calculated bands' states within 1.2 eV of the band edges, with BoltzTraP2's limit on the Fermi function's argument (fd._FD_XMAX) set to 60. For the second set, our script finds the mean squared velocity at each energy in bins of 0.005 meV, on up to eight randomly shifted k-meshes.", "BoltzTraP2 interpolated the bands from 217 k-points that symmetry leaves distinct, and misses further points near the edges by about 1 meV. The crystal's lattice planes lie up to 11.1 Å apart, so each k-point near a band edge was put on a line of 12 across the zone, at right angles to those planes. As a check, the sums were repeated with lines of half as many, and with a Fourier series that is smoother from one line to the next, each time with other random shifts. That changes the given tables of Seebeck coefficients and conductivities by 3% or less, with a coefficient's size taken as at least 86 μV/K and at most 500.", "The highest power factor is sought among the dopings of 10¹⁷ to 10²¹ per cm³ that give the coefficient the carriers' own sign, and leave the Fermi level within 0.5 eV of the gap. At 300, 600 and 900 K it is still rising at one of those limits."]}, "run_times": {"this_property": ["r²SCAN+SOC single point with band energies, 6 runs (18 atoms, 50 k-points): from 11 s (bands at 7 k-points) to 76 s (bands at 77 k-points) on 16 vCPUs, summing to 4.0 min.", "Gaussian-process model of a hybrid's correction to the bands, 3 runs: 2 s each on 4 vCPUs (AMD EPYC), summing to 6 s.", "HSE06+SOC single point with band energies, 3 runs (18 atoms, 36 k-points, light settings): from 3.8 min (bands at 9 k-points) to 4.4 min (bands at 12 k-points) on 16 vCPUs (AMD EPYC), summing to 13 min.", "BoltzTraP2, band interpolation and Boltzmann transport, 3 runs (18 atoms, 30 bands): from 45 s (142 irreducible k-points) to 52 s (217 irreducible k-points) on 4 vCPUs (AMD EPYC), summing to 2.4 min.", "BoltzTraP2, band interpolation and search for valleys (18 atoms, 30 bands, 68 irreducible k-points): 4 s on 4 vCPUs (AMD EPYC).", "Together these used 4.6 vCPU-hours."]}}